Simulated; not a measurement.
{"defect": "a vacancy of O", "place": "0.1 Å into the orthorhombic Hf₀.₅Zr₀.₅O₂ from interface 2, orthorhombic Hf₀.₅Zr₀.₅O₂(100) over amorphous Al₂O₃", "stack": "orthorhombic Hf₀.₅Zr₀.₅O₂(100) on amorphous Al₂O₃", "series": ["the O vacancy in a stack of orthorhombic Hf₀.₅Zr₀.₅O₂(100) on amorphous Al₂O₃, by its depth at interface 2, orthorhombic Hf₀.₅Zr₀.₅O₂(100) over amorphous Al₂O₃"], "model": "The clean cell has 285 atoms and is 11.3 × 11.3 Å in the plane. It repeats 13 Å of orthorhombic Hf₀.₅Zr₀.₅O₂ and 11 Å of amorphous Al₂O₃, with no vacuum. The periodic stack has 13 Å of orthorhombic Hf₀.₅Zr₀.₅O₂(100), at its own lattice, and 11 Å of amorphous Al₂O₃, with two abrupt interfaces and no hydrogen. The crystal's longest axis is normal to the interfaces, so it is polarised along them, and not across them. The glass was melted and quenched between the crystal's faces, with springs to keep the crystal whole, on the learned potential NEP89, and then annealed on the learned potential PET-MAD, while a restraint kept the layers from polarising along the normal. This one was chosen from 8 that r²SCAN relaxed, by their energies, gaps, built-in fields and odd coordinations. It was made with Hf, of which Zr then replaced half, in an ordered pattern. r²SCAN aged it by keeping whichever of 322 local disturbances lowered it, and relaxed its atoms and its period. The disorder of so small a cell leaves a built-in field of about 0.3 V/nm in the orthorhombic Hf₀.₅Zr₀.₅O₂, in r²SCAN. It is one model of many possible local structures.", "method": "Plane-wave PAW DFT in our DFT code, with waves that fade out about a cutoff of 510 eV and end at 561, the one k-point (¼, ¼, ¼) and 0.01 eV of Gaussian smearing. The meta-GGA r²SCAN and the screened hybrid HSE06 each relaxed all the atoms, at a fixed lattice. The learned potential PET-MAD, which knows no charge, relaxed 42 starts near this site and proposed 12 forms. Rough neutral single points, and then the relaxed states' orbitals, suggested which charges could be stable with the Fermi level between about 0.0 and 5.9 eV on HSE06's scale below. No charge past ±4 was tried, nor past ±2 in a cell that differs from the clean one only by an O atom or an added H. r²SCAN relaxed the likeliest forms, and some that were built by rule, with the charge +2, +1, 0 or −1. In each charge that it held, it also relaxed any new form among the lowest two that another learned potential found from those forms and 32 or more distortions. That search had two rounds, whose starts and forms are counted together, repeats included. The second had more and other distortions, and handed up to twice as many forms to r²SCAN. HSE06 relaxed the lowest of them and further starts, with the charge +2, +1 or 0. Each charge's lowest state was then solved again, in every functional, with a free spin and a search for lower electronic states. A charge counts only if it stays at the defect. Its periodic images are removed by this study's own solution of Komsa and Pasquarello's model, with a Gaussian charge and a fitted dipole between layers of calculated permittivity, lined up at the far atoms. As a check, HSE06 relaxed each state again in a cell of twice the area, without that search. A layer's band edges are calculated apart, in the same functional on a k-mesh, and lined up by the potential at its inner atoms. They are the bulk material's, and lack a thin layer's confinement, though a monolayer's are those of the lone sheet. A crystal's have r²SCAN's shift from spin–orbit coupling, which nothing else has, and a glass's lie in the tails of its bands. No energy has vibrations or temperature.", "known_errors": "Against 10 measured levels of dangling bonds at Si and SiC under SiO₂, HSE06 was 0.58 eV off on average (28% of the gap). That failed our check, as it did no better between like cases than predicting no change. On Si its +1/0 levels were on average 0.31 eV too low (28%), and its 0/−1 levels 0.13 eV too high (12%). On SiC those of a C adatom over a second-layer C, which may not be the measured centre, were 2.01 eV too high (62%). Against 46 measured levels of main-group defects in bulk crystals, placed in the middle of such stacks' channels, HSE06 gave a value for 43, and was 0.13 eV off on average (7% of the gap). That missed our marks, but beat predicting no change between like cases. Against 24 measured levels of transition metals placed likewise, HSE06 was 0.18 eV off on average (13% of the gap). That passed our check. Against 9 measured levels in insulators, which are less surely assigned, HSE06 gave a value for 7, and was 0.54 eV off on average (8% of the insulator's calculated gap), mostly too low. That missed our marks, but beat predicting no change between like cases. Against 36 measured valence offsets at insulators, HSE06 was 0.73 eV off on average (36% of their size), mostly too low. That missed our marks, but beat predicting no change between like cases. HSE06's isotropic hyperfine couplings were a median of 22% from 9 measured ones. That missed our marks, but beat predicting no change between like cases. A 4×4 k-mesh moved r²SCAN's formation energies of seven defects by up to 0.03 eV (about 1%) in a stack on Si that is 12 Å wide, and a Si vacancy's by 0.18 eV (about 5%) in one of 11 Å. The search for forms had one round unless the method says two, and it can miss a lower one, above all in a glass. After one round, a harder search put some charge over 0.1 eV lower in r²SCAN in 18 of 70 random defects, by 0.55 eV on average (19% of those formation energies) and up to 1.3. After two, a third round did so in 8 of 50 others, by 0.47 eV on average (23% of those formation energies) and up to 1.0. A state with fewer than two unpaired electrons had our DFT code's light search for lower electronic states, and its standard one lowered none of 180 such states. In 139 defects, VASP's r²SCAN levels on the same structures differed by 0.02 eV on average (0.8% of the first layer's HSE06 gap).", "notes": ["In HSE06 the valence band of amorphous Al₂O₃ reaches into the gap of orthorhombic Hf₀.₅Zr₀.₅O₂, to 0.48 eV, so a level or a Fermi level under that lies in that band."], "conventions": "Edges, levels and orbitals count from each functional's own valence edge of orthorhombic Hf₀.₅Zr₀.₅O₂, where that layer comes nearest to the defect. A formation energy has the Fermi level there, and exchanges atoms with O₂ molecules. Atoms keep their numbers in the clean stack. The near atoms' places count from the defect's centre, with z across the layers. Each is at its periodic image nearest that, so a bond may cross the cell's edge. An IAO charge is an atom's charge in our DFT code's intrinsic atomic orbitals. A distortion includes any shift of whole layers against each other, which so small a cell can exaggerate.", "the_site_in_the_clean_stack_in_HSE06": {"atoms": [{"atom": "O142", "bonds_angstrom": ["Al 1.764", "Hf 2.118", "Zr 2.134"], "bond_angles_degrees": [110.3, 116.4, 131.8], "iao_charge": -0.84}], "distances_between_its_neighbours_angstrom": [3.31, 3.49, 3.56]}, "band_edges_eV": {"HSE06": {"orthorhombic Hf₀.₅Zr₀.₅O₂": {"valence": 0.0, "conduction": 5.57}, "amorphous Al₂O₃": {"valence": 0.48, "conduction": 5.91}}, "HISS": {"orthorhombic Hf₀.₅Zr₀.₅O₂": {"valence": 0.0, "conduction": 6.44}, "amorphous Al₂O₃": {"valence": 0.47, "conduction": 6.98}}, "TASK": {"orthorhombic Hf₀.₅Zr₀.₅O₂": {"valence": 0.0, "conduction": 5.2}, "amorphous Al₂O₃": {"valence": 0.56, "conduction": 6.68}}, "r²SCAN": {"orthorhombic Hf₀.₅Zr₀.₅O₂": {"valence": 0.0, "conduction": 4.45}, "amorphous Al₂O₃": {"valence": 0.55, "conduction": 4.92}}, "G₀W₀ from HSE06, in the bulk crystal, on HSE06's scale, with no like correction to the defect's levels": {"known_error": "G₀W₀'s edges aren't shown to be better than the hybrids'. It has no vertex terms or vibrations, its gap of Si is 1.41 eV, or 26% over the 1.12 measured at room temperature, and a start from r²SCAN made seven crystals' gaps 6 to 15% narrower.", "orthorhombic Hf₀.₅Zr₀.₅O₂": {"valence": -0.77, "conduction": 5.62}}}, "lowest held charges as the Fermi level rises through the gap of orthorhombic Hf₀.₅Zr₀.₅O₂": {"HSE06": ["+2", "0"], "HISS": ["+2", "0"], "TASK": ["+2", "0"], "r²SCAN": ["+2", "0"]}, "charge_transition_levels": [{"charges": "+2/+1", "eV": {"HSE06": 4.63, "HISS": 5.33, "TASK": 4.25, "r²SCAN": 3.77}, "against orthorhombic Hf₀.₅Zr₀.₅O₂": {"in the gap": ["HSE06", "HISS", "TASK", "r²SCAN"]}, "in_HSE06": {"both_charges_can_be_the_lowest": false, "mass_weighted_distortion_angstrom_root_u": 5.0, "note": "The two charges differ in their bonds, so the distortion and any relaxation energy include that rebonding, which may have a barrier.", "from the edges of orthorhombic Hf₀.₅Zr₀.₅O₂, eV": {"over_valence": 4.63, "under_conduction": 0.94}, "from the edges of amorphous Al₂O₃, eV": {"over_valence": 4.15, "under_conduction": 1.28}, "at the fixed atoms of charge +1": {"vertical_level_eV": 2.74, "relaxation_energy_eV": 1.89}, "eV in a cell of twice the area": 4.62}}, {"charges": "+2/0", "eV": {"HSE06": 4.29, "HISS": 5.03, "TASK": 3.82, "r²SCAN": 3.5}, "against orthorhombic Hf₀.₅Zr₀.₅O₂": {"in the gap": ["HSE06", "HISS", "TASK", "r²SCAN"]}, "in_HSE06": {"both_charges_can_be_the_lowest": true, "mass_weighted_distortion_angstrom_root_u": 11.3, "note": "The two charges differ in their bonds, so the distortion and any relaxation energy include that rebonding, which may have a barrier.", "from the edges of orthorhombic Hf₀.₅Zr₀.₅O₂, eV": {"over_valence": 4.29, "under_conduction": 1.27}, "from the edges of amorphous Al₂O₃, eV": {"over_valence": 3.82, "under_conduction": 1.62}, "eV in a cell of twice the area": 4.27}}, {"charges": "+1/0", "eV": {"HSE06": 3.96, "HISS": 4.74, "TASK": 3.39, "r²SCAN": 3.22}, "against orthorhombic Hf₀.₅Zr₀.₅O₂": {"in the gap": ["HSE06", "HISS", "TASK", "r²SCAN"]}, "in_HSE06": {"both_charges_can_be_the_lowest": false, "mass_weighted_distortion_angstrom_root_u": 7.9, "note": "The two charges differ in their bonds, so the distortion and any relaxation energy include that rebonding, which may have a barrier.", "from the edges of orthorhombic Hf₀.₅Zr₀.₅O₂, eV": {"over_valence": 3.96, "under_conduction": 1.61}, "from the edges of amorphous Al₂O₃, eV": {"over_valence": 3.48, "under_conduction": 1.95}, "at the fixed atoms of charge +1": {"vertical_level_eV": 5.52, "relaxation_energy_eV": 1.56}, "at the fixed atoms of charge 0": {"vertical_level_eV": 2.3, "relaxation_energy_eV": 1.66}, "eV in a cell of twice the area": 3.93}}], "U = E(q+1) + E(q−1) − 2E(q), in eV, by q": {"+1": {"HSE06": -0.67, "HISS": -0.59, "TASK": -0.87, "r²SCAN": -0.55}}, "charge_states": [{"charge": "+2", "formation_energy_eV": {"HSE06": -2.25, "HISS": -3.22, "r²SCAN": -0.36}, "in_HSE06": {"net_spin_moment_mu_B": 0, "atoms": [{"atom": "Al182", "bonds_angstrom": {"O225": 1.72, "O209": 1.766, "O239": 1.799, "O273": 1.806}, "bond_angles_degrees": [87.0, 96.0, 97.9, 108.6, 133.3, 140.4], "iao_charge": 1.32, "iao_charge_in_the_clean_stack": 1.3}, {"atom": "Hf9", "bonds_angstrom": {"O273": 2.022, "O117": 2.057, "O144": 2.058, "O121": 2.062, "O93": 2.089, "O103": 2.143}, "iao_charge": 1.54, "iao_charge_in_the_clean_stack": 1.56}, {"atom": "Zr2", "bonds_angstrom": {"O124": 1.937, "O117": 1.985, "O280": 2.067, "O148": 2.188, "O109": 2.381, "O132": 2.483}, "iao_charge": 1.69, "iao_charge_in_the_clean_stack": 1.73}, {"atom": "Zr5", "bonds_angstrom": {"O136": 1.987, "O121": 2.006, "O116": 2.037, "O213": 2.251, "O135": 2.266, "O276": 2.429, "O101": 2.55}, "iao_charge": 1.67, "iao_charge_in_the_clean_stack": 1.66}, {"atom": "O98", "bonds_angstrom": {"Hf16": 2.032, "Zr14": 2.09, "Hf10": 2.211}, "bond_angles_degrees": [106.2, 125.8, 127.8], "iao_charge": -0.78, "iao_charge_in_the_clean_stack": -0.8}, {"atom": "Hf18", "bonds_angstrom": {"O91": 2.022, "O84": 2.032, "O78": 2.094, "O103": 2.106, "O53": 2.123, "O67": 2.247, "O127": 2.75}, "iao_charge": 1.55, "iao_charge_in_the_clean_stack": 1.54}, {"atom": "O117", "bonds_angstrom": {"Zr2": 1.985, "Hf9": 2.057, "Zr13": 2.509}, "bond_angles_degrees": [97.5, 107.5, 143.4], "iao_charge": -0.79, "iao_charge_in_the_clean_stack": -0.81}, {"atom": "Al168", "bonds_angstrom": {"O279": 1.742, "O208": 1.767, "O150": 1.781, "O285": 1.794}, "bond_angles_degrees": [87.4, 106.9, 107.4, 111.8, 116.1, 126.4], "iao_charge": 1.33, "iao_charge_in_the_clean_stack": 1.3}], "distances_across_the_defect_angstrom": {"Al182–Hf9": 3.53, "Hf9–Zr2": 3.84, "Al182–Zr2": 4.19}, "new_bonds_angstrom": {"Zr5–O276": 2.43, "Hf18–O127": 2.75, "Al182–O273": 1.81}, "broken_bonds_angstrom": {"Zr5–O98": 3.05, "Hf18–O117": 3.01, "Al168–O276": 2.74, "Al176–O279": 2.51, "Al186–O273": 3.26}, "largest_move_of_a_host_atom_angstrom": {"within 5 Å": 1.12, "beyond": 0.48}, "included_correction_for_periodic_images_eV": 0.25, "near_atoms_angstrom": {"O273": [-1.62, 0.45, 0.17], "O117": [0.57, -0.4, 1.76], "Al182": [-1.17, 0.82, -1.54], "Hf9": [-1.32, -1.13, 1.39], "Zr2": [2.21, 0.29, 0.88], "O239": [0.4, 0.94, -2.41], "O144": [-0.84, -2.55, -0.01], "O259": [0.83, -1.78, -1.85], "O280": [1.82, 2.12, 0.0], "O209": [-1.7, -0.73, -2.21], "Al176": [1.68, -0.32, -2.37], "Al173": [-0.86, -2.21, -1.75], "O126": [-0.57, 2.53, 1.72], "O148": [2.9, 0.12, -1.2], "O225": [-1.77, 2.41, -1.26], "Zr4": [-2.36, 2.34, 0.95], "O93": [-1.79, 0.16, 2.97], "O132": [2.97, -1.94, 0.09], "O109": [1.69, 1.8, 2.64], "Zr13": [-0.04, 1.2, 3.59], "O103": [-0.62, -2.68, 2.69], "O213": [-3.66, -1.42, -0.69], "O121": [-3.02, -2.17, 1.93], "O124": [3.79, 0.33, 1.99], "O91": [2.65, -2.03, 2.98], "O279": [3.35, -2.19, -2.42], "Hf18": [0.95, -2.33, 4.05], "O78": [0.37, -0.46, 4.78], "O127": [1.46, -4.37, 2.27], "Zr5": [-4.8, -2.34, 1.02], "O135": [5.42, -0.51, 0.23], "Zr14": [-2.35, -3.36, 3.74], "O101": [-5.13, -0.46, 2.72], "O67": [-0.85, -2.7, 5.34], "O116": [4.99, -2.77, 2.3], "O276": [5.5, -2.67, -1.17], "O136": [-4.61, -4.25, 0.51], "Al168": [4.3, -3.05, -3.6], "O84": [1.05, -4.24, 4.72], "O53": [2.22, -1.96, 5.71], "Hf10": [-3.37, -5.63, 1.37], "O98": [-4.03, -4.42, 3.1], "O285": [3.38, -3.99, -4.81], "O150": [5.26, -1.83, -4.48], "O208": [4.89, -4.59, -2.97], "Hf16": [5.47, -4.45, 4.02]}}, "change of HSE06's formation energy in a cell of twice the area, eV": 0.04, "higher_forms_without_the_electronic_search": {"r²SCAN": [{"eV_higher": 0.28, "net_spin_moment_mu_B": 0, "new_bonds_angstrom": {"Hf18–O127": 2.7, "Al182–O229": 1.84, "Al191–O245": 2.06}, "broken_bonds_angstrom": {"Hf18–O117": 3.37}}]}}, {"charge": "+1", "formation_energy_eV": {"HSE06": 2.38, "HISS": 2.1, "r²SCAN": 3.42}, "in_HSE06": {"net_spin_moment_mu_B": 1, "atoms": [{"atom": "Al182", "bonds_angstrom": {"O225": 1.75, "O209": 1.799, "O239": 1.838, "O273": 1.857}, "bond_angles_degrees": [84.8, 94.0, 95.2, 103.5, 126.7, 160.2], "iao_charge": 1.12, "iao_charge_in_the_clean_stack": 1.3}, {"atom": "Hf9", "bonds_angstrom": {"O273": 2.009, "O144": 2.067, "O117": 2.068, "O121": 2.086, "O93": 2.125, "O103": 2.172}, "iao_charge": 1.49, "iao_charge_in_the_clean_stack": 1.56}, {"atom": "Zr2", "bonds_angstrom": {"O124": 1.98, "O280": 2.037, "O117": 2.091, "O148": 2.219, "O109": 2.347, "O132": 2.604}, "iao_charge": 1.59, "iao_charge_in_the_clean_stack": 1.73}, {"atom": "Al168", "bonds_angstrom": {"O279": 1.733, "O208": 1.766, "O150": 1.78, "O285": 1.801}, "bond_angles_degrees": [87.3, 106.7, 107.3, 112.1, 116.2, 126.4], "iao_charge": 1.33, "iao_charge_in_the_clean_stack": 1.3}, {"atom": "O276", "bonds_angstrom": {"Al164": 1.804, "Al166": 1.942, "Al156": 1.956, "Zr5": 2.453}, "bond_angles_degrees": [91.7, 93.0, 97.2, 97.6, 121.2, 142.0], "iao_charge": -0.88, "iao_charge_in_the_clean_stack": -0.88}, {"atom": "Al176", "bonds_angstrom": {"O148": 1.756, "O259": 1.782, "O256": 1.784, "O239": 1.791}, "bond_angles_degrees": [95.0, 100.8, 108.2, 110.8, 114.0, 125.9], "iao_charge": 1.27, "iao_charge_in_the_clean_stack": 1.31}, {"atom": "O279", "bonds_angstrom": {"Al168": 1.733, "Al199": 1.799, "Al166": 1.864}, "bond_angles_degrees": [99.6, 118.1, 123.0], "iao_charge": -0.89, "iao_charge_in_the_clean_stack": -0.88}, {"atom": "Al186", "bonds_angstrom": {"O275": 1.746, "O281": 1.749, "O213": 1.771, "O135": 1.791}, "bond_angles_degrees": [89.6, 92.1, 97.0, 110.9, 113.6, 134.5], "iao_charge": 1.29, "iao_charge_in_the_clean_stack": 1.24}], "distances_across_the_defect_angstrom": {"Al182–Hf9": 3.28, "Hf9–Zr2": 3.65, "Al182–Zr2": 3.74}, "new_bonds_angstrom": {"Zr5–O276": 2.45, "Al153–O255": 2.23, "Al182–O273": 1.86}, "broken_bonds_angstrom": {"Al168–O276": 2.71, "Al176–O279": 2.53, "Al186–O273": 3.03}, "largest_move_of_a_host_atom_angstrom": {"within 5 Å": 0.82, "beyond": 0.46}, "hirshfeld_spins": {"Zr2": 0.27, "Al182": 0.19, "Hf9": 0.11, "O273": 0.06}, "hyperfine_couplings_MHz": [{"atom": "Al182", "isotope": "Al-27", "isotropic": 155.2, "principal_values": [141.8, 142.4, 181.4]}, {"atom": "Zr2", "isotope": "Zr-91", "isotropic": -80.5, "principal_values": [-114.1, -65.9, -61.6]}, {"atom": "O273", "isotope": "O-17", "isotropic": -45.9, "principal_values": [-61.7, -38.1, -37.9]}, {"atom": "O239", "isotope": "O-17", "isotropic": -51.5, "principal_values": [-61.4, -46.7, -46.4]}], "localised_orbitals": [{"eV": 3.28, "spin": "up", "filling": 1.0, "share_on_the_near_atoms": 0.9, "largest_shares": {"Zr2": 0.21, "Al182": 0.21, "O273": 0.08, "O117": 0.07}}, {"eV": 5.31, "spin": "down", "filling": 0.0, "share_on_the_near_atoms": 0.77, "largest_shares": {"Zr2": 0.21, "Al182": 0.13, "Hf9": 0.09, "O117": 0.06}}], "included_correction_for_periodic_images_eV": 0.07, "near_atoms_angstrom": {"Al182": [-0.98, 0.74, -1.27], "O273": [-1.89, 0.43, 0.31], "Hf9": [-1.25, -1.12, 1.41], "O117": [0.58, -0.47, 2.12], "Zr2": [2.06, 0.3, 0.87], "O239": [0.42, 0.95, -2.45], "O144": [-0.82, -2.57, 0.0], "O280": [1.8, 2.13, 0.0], "O209": [-1.66, -0.68, -2.14], "O259": [0.84, -1.87, -1.96], "Al176": [1.66, -0.33, -2.33], "Al173": [-0.86, -2.21, -1.74], "O126": [-0.58, 2.48, 1.73], "O225": [-1.68, 2.34, -1.18], "O148": [2.91, 0.11, -1.17], "Zr4": [-2.42, 2.33, 1.01], "O93": [-1.8, 0.12, 3.04], "O132": [2.96, -2.01, 0.06], "O109": [1.67, 1.8, 2.64], "O103": [-0.61, -2.77, 2.68], "Al199": [2.11, -3.0, -1.41], "O213": [-3.66, -1.48, -0.7], "O121": [-2.98, -2.18, 1.91], "O124": [3.74, 0.24, 1.92], "O256": [1.92, -0.71, -4.06], "Al166": [4.25, -1.22, -1.11], "O279": [3.36, -2.21, -2.43], "Al186": [-4.62, -0.01, -0.93], "O281": [-4.5, 1.64, -0.36], "Al164": [-4.21, -2.55, -2.01], "Zr5": [-4.77, -2.36, 1.02], "O135": [5.45, -0.56, 0.23], "O275": [5.54, -0.21, -2.23], "O276": [5.5, -2.71, -1.18], "Al168": [4.32, -3.06, -3.59], "O285": [3.41, -4.0, -4.83], "O150": [5.28, -1.84, -4.46], "O208": [4.9, -4.6, -2.97], "Al156": [5.58, -4.66, -1.18]}}, "change of HSE06's formation energy in a cell of twice the area, eV": 0.03, "higher_forms_without_the_electronic_search": {"r²SCAN": [{"eV_higher": 0.22, "net_spin_moment_mu_B": 1}]}}, {"charge": "0", "formation_energy_eV": {"HSE06": 6.34, "HISS": 6.84, "r²SCAN": 6.64}, "in_HSE06": {"net_spin_moment_mu_B": 0, "atoms": [{"atom": "Al182", "bonds_angstrom": {"O225": 1.792, "O239": 1.825, "O209": 1.847}, "bond_angles_degrees": [96.5, 109.3, 109.4], "iao_charge": 0.72, "iao_charge_in_the_clean_stack": 1.3}, {"atom": "Hf9", "bonds_angstrom": {"O144": 2.074, "O273": 2.098, "O117": 2.098, "O121": 2.133, "O93": 2.147, "O103": 2.266}, "iao_charge": 1.42, "iao_charge_in_the_clean_stack": 1.56}, {"atom": "Zr2", "bonds_angstrom": {"O124": 2.0, "O280": 2.016, "O117": 2.107, "O148": 2.217, "O109": 2.307, "O132": 2.813}, "iao_charge": 1.61, "iao_charge_in_the_clean_stack": 1.73}], "distances_across_the_defect_angstrom": {"Al182–Hf9": 3.08, "Al182–Zr2": 3.39, "Hf9–Zr2": 3.55}, "largest_move_of_a_host_atom_angstrom": {"within 5 Å": 0.22, "beyond": 0.13}, "localised_orbitals": [{"eV": 2.78, "spin": "both", "filling": 1.0, "share_on_the_near_atoms": 0.91, "largest_shares": {"Al182": 0.35, "Hf9": 0.14, "Zr2": 0.12, "O273": 0.05}}], "included_correction_for_periodic_images_eV": 0.0, "near_atoms_angstrom": {"Al182": [-0.72, 0.65, -1.2], "Hf9": [-1.29, -1.03, 1.32], "Zr2": [1.95, 0.35, 0.85], "O117": [0.56, -0.5, 2.18], "O239": [0.54, 0.86, -2.5], "O144": [-0.85, -2.58, 0.02], "O209": [-1.69, -0.66, -2.07], "O280": [1.74, 2.16, -0.01], "O273": [-2.73, 0.21, 0.45], "O259": [0.82, -1.88, -1.95], "Al173": [-0.89, -2.21, -1.71], "O225": [-1.71, 2.14, -1.09], "O126": [-0.65, 2.4, 1.72], "Al176": [1.81, -0.46, -2.39], "O148": [2.94, 0.1, -1.12], "Zr4": [-2.52, 2.22, 1.04], "O93": [-1.84, 0.18, 3.01], "O109": [1.63, 1.79, 2.62], "O132": [3.06, -2.1, 0.01], "O103": [-0.63, -2.75, 2.65], "O124": [3.68, 0.19, 1.85], "O121": [-2.96, -2.18, 1.97]}}, "change of HSE06's formation energy in a cell of twice the area, eV": 0.0}], "charges_tried_and_not_held": {"r²SCAN": {"−1": "an electron lay in the stack's own empty states, wholly or in part"}}, "agreement_of_the_functionals": {"formation_energies_of_one_sign": "3 of 3"}, "run_times": ["r²SCAN relaxation in our DFT code, 12 runs (284 to 285 atoms): 179 to 1,307 s each on 16 vCPUs (AMD EPYC, Intel Xeon, Intel Xeon 6975P-C).", "search of the defect's forms with the learned potential PET-MAD, 2 runs (284 atoms): 256 to 491 s each on 16 vCPUs (AMD EPYC).", "r²SCAN single point with a search for lower states in our DFT code, 4 runs (284 to 285 atoms): 318 to 2,027 s each on 16 vCPUs (AMD EPYC, Intel Xeon).", "r²SCAN rough single points on the proposed forms in our DFT code, 2 runs (284 atoms): 140 to 382 s each on 16 vCPUs (AMD EPYC 9755, Intel Xeon 6975P-C).", "relaxations with a learned potential, and not DFT, 6 runs (284 atoms): 10 to 18 s each on one shared H100.", "HSE06 relaxation in our DFT code, 3 runs (284 to 285 atoms): 685 to 1,648 s each on 16 vCPUs (AMD EPYC, AMD EPYC 9755, Intel Xeon).", "HSE06 single point with a search for lower states in our DFT code (285 atoms): 51 s on one H200.", "HSE06 relaxation in our DFT code (284 atoms): 601 s on 32 vCPUs (AMD EPYC).", "HSE06 single point with a search for lower states in our DFT code, 6 runs (284 atoms): 1,037 to 5,360 s each on 32 vCPUs (AMD EPYC, AMD EPYC 9755, Intel Xeon).", "HISS single point with a search for lower states in our DFT code, 3 runs (284 atoms): 1,142 to 1,659 s each on 32 vCPUs (AMD EPYC, Intel Xeon).", "HISS single point with a search for lower states in our DFT code (285 atoms): 72 s on one H200.", "TASK single point with a search for lower states in our DFT code, 4 runs (284 to 285 atoms): 287 to 779 s each on 16 vCPUs (AMD EPYC, AMD EPYC 9755, Intel Xeon, Intel Xeon 6975P-C).", "HSE06 relaxation in our DFT code, 4 runs (569 to 570 atoms): 32 to 110 s each on one H100."]}